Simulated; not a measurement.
{"formula": "Ba4ZnIr2O10", "space_group": "Cmc2_1", "property": "refractive index and optical absorption", "method": {"name": "r²SCAN by independent particles, moved to HSE06's gap, without excitons, local fields, phonons or spin–orbit coupling", "program": "dft", "known_error": "We have no test on magnets, and in our tests on 54 other crystals with direct gaps over 1.2 eV, it missed the refractive index measured below the gap by 3% on average."}, "notes": ["Spin–orbit coupling, which is left out, may change the gap and this spectrum.", "The onsets share the error of HSE06's gap. In our one test on a magnet of a 4d or 5d metal HSE06's gap was about 2 eV wider than the measured one, and in 44 magnetic insulators of 3d metals it missed by 0.7 eV on average.", "The remaining notes are on the crystal's structure and ground state.", "The magnetic orders were compared without spin–orbit coupling, which is strong on Ir, and can change which is lowest.", "r²SCAN can choose the wrong magnetic order, or give one to a crystal that really has none."], "caution": "Some of these results are doubtful; see the notes after them.", "values": {"refractive_index_at_long_wavelengths": 2.61, "electronic_permittivity": 6.81, "refractive_index_at_589_nm": 2.12, "refractive_index_at_589_nm_by_polarisation": {"along a": 2.24, "along b": 2.31, "along c": 2.01}, "birefringence_at_long_wavelengths": 0.461, "birefringence_at_589_nm": 0.303, "abbe_number": null, "onset_of_direct_absorption_at_1_per_μm_eV": 1.29, "onset_above_band_gap_eV": 0.2, "onset_of_direct_absorption_at_10_per_μm_eV": 1.32, "direct_absorption_at_589_nm_per_μm": 25, "efficiency_of_an_ideal_solar_cell_0.5_μm_thick_by_direct_absorption_percent": 28.1}, "structure": {"cell": {"a": 5.841, "b": 13.456, "c": 13.116}, "sites": [["Ba", "4a", 0, 0.0048, 0], ["Ba", "4a", 0, 0.2206, 0.2428], ["Ba", "4a", 0, 0.2802, 0.5271], ["Ba", "4a", 0, 0.4854, 0.7675], ["Zn", "4a", 0, 0.4029, 0.0381], ["Ir", "4a", 0, 0.1227, 0.7382], ["Ir", "4a", 0, 0.2484, 0.8954], ["O", "4a", 0, 0.0175, 0.2409], ["O", "4a", 0, 0.2048, 0.0339], ["O", "4a", 0, 0.2779, 0.7442], ["O", "4a", 0, 0.4595, 0.5664], ["O", "8b", 0.2245, 0.3544, 0.9193], ["O", "8b", 0.2281, 0.1384, 0.854], ["O", "8b", 0.2396, 0.1328, 0.6381]], "relaxed_in": "r²SCAN", "starting_structure": "a guess, made by putting other elements into another crystal's structure, and relaxing or resizing it with learned potentials"}, "ground_state": {"method": "r²SCAN", "program": "dft", "energy_above_hull_meV_per_atom": 20, "magnetic_order": "antiferromagnetic"}, "notes_on_the_results": {"notes": ["Every transition is moved up by 0.89 eV, which makes the least direct gap 1.09 eV, as in HSE06. That is also its band gap.", "The transition across r²SCAN's least direct gap is forbidden or nearly so: its Kane energy 2|p|²/m is under 0.01 eV. No transition at that point up to 3.0 eV higher has a mean Kane energy of 1 eV.", "Some polarisation reaches 1 per μm at 1.13 eV, and at 1.31 eV all of them do, a spread of 0.18 eV. By axis, it is first reached at 1.13 eV along a, 1.31 eV along b and 1.28 eV along c. In between, the strongest absorption falls back to 0.26 per μm, at 1.26 eV.", "Up to 8 eV, the mean ε₂, smoothed by 0.1 eV, has peaks of 6.7 at 1.4 eV, 2.0 at 3.1 eV, 2.4 at 4.3 eV and 6.0 at 7.1 eV.", "Light of 589 nm lies above the direct gap, so the index there is the real part of a complex one, which we haven't tested and which can change fast with the wavelength. The mean index doesn't rise from 656 nm to 486, where it is 2.33 and 1.93, so it has no Abbe number.", "Sunlight (AM1.5G) offers 44.4 mA/cm² above the band gap of 1.09 eV, of which a film 500 nm thick on a mirror, with no reflection at its front, absorbs 38.4. With only the radiative loss of a perfect absorber with that gap, a film's efficiency would be 28.1%. That is as uncertain as the absorption near the edge.", "The shift exceeds the gap that it corrects, so the strength of the absorption near the edge is uncertain. Where that absorption is strong, the index is uncertain too, even at long wavelengths. In a magnet one shift for all transitions is crude, and those within an ion's own shell, which colour many such crystals, are missing. If p, d or f levels of Ir form a band edge, spin–orbit coupling mixes them, which can brighten a weak or forbidden transition, though not one that parity forbids, and can shrink the spread between polarisations.", "HSE06 can hold up moments and open a false gap in a compound of a 4d or 5d metal that is really a metal, as many ruthenates and molybdates are.", "The remaining notes are on the crystal's structure and ground state.", "The ground state's band edges weren't searched for again with spin–orbit coupling, so its gap with that may be too wide.", "Without a U, the gap in r²SCAN of a compound with moments on an open d shell can be several times too narrow.", "By the formula's charges, its Ir has four 5d electrons, and in an octahedron spin–orbit coupling usually leaves such an ion with no moment (J = 0). So the real crystal may well have no moments on Ir, and no order of them. In our tests K₂OsBr₆ and Ba₂YIrO₆ kept their moments even with the coupling, though both are really non-magnetic (Warzanowski et al., doi:10.1103/PhysRevB.108.125120, 2023; and Hammerath et al., arXiv:1707.06027, 2017)."]}, "run_times": {"this_property": ["HSE06 single point with band energies (68 atoms, 4 k-points, bands at 7 k-points, spin-polarised): 2.8 min on 32 vCPUs (AMD EPYC).", "r²SCAN single point with independent-particle optics (68 atoms, 40 k-points, 20-point k-mesh for the optics, 625 bands, k·p interpolation between the k-points, spin-polarised): 9.2 min on 16 vCPUs (AMD EPYC).", "r²SCAN single point with independent-particle optics (68 atoms, 40 k-points, 1 k-point for the optics, 198 empty bands, spin-polarised): 12 min on 16 vCPUs (AMD EPYC).", "Together these used 7.2 vCPU-hours."]}}